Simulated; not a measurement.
{"material": "amorphous Si₀.₇Al₀.₃O₁.₈₅ on monolayer MoTe₂", "family": "amorphous insulators on monolayer channels", "design": {"channel": "MoTe2", "host": "Si", "guest": "Al", "share": 0.3, "nitrogen": 0}, "what": "one periodic stack of amorphous Si₀.₇Al₀.₃O₁.₈₅ and monolayer MoTe₂, with two interfaces", "formula": "Al16Mo12H8O104Si38Te24", "method": "A stack is periodic, with one perfect trigonal prismatic sheet of 12 formula units between the two faces of a film of the insulator. The film was melted and quenched alone by the learned potential PET-MAD, with every mass set to 25 u, and four hydrogens on each face, which extra anions balance (two H₂O in an oxide). Restraints kept it within 21 Å, the anions apart, and each hydrogen on an anion near its face. That potential, with D3's dispersion, laid the sheet on the film and set the stack's height. Then r²SCAN+rVV10 relaxed its atoms for up to about eight steps at Γ, and r²SCAN at one other k-point lined up the sheet and the film's middle by the potentials at their atoms. The insulator's edges are medians over 6 cells of the glass alone, which PET-MAD quenched and r²SCAN relaxed. They are from PBE0 with 1/ε∞ of exact exchange, in one snapshot of PET-MAD's zero-point and 300 K vibrations. The sheet is cut from the 2H crystal, as r²SCAN+rVV10 relaxes that. Its edges are the free sheet's in HSE06, each moved as spin–orbit coupling moves r²SCAN's. The code is our DFT code, but for the crystal, the spin–orbit shifts and the glass's ε∞, which are VASP's.", "check_against_measurements": {"summary": "This method failed its check, against 20 barriers for holes by photoemission on MoS₂ and WS₂ of one or more layers. A change of insulator was 1.31 eV off (root mean square), where 0.5 was allowed and predicting no change gives 1.28. The values were 1.0 eV off, and the worst, one each of TiO₂ and ZnO, 2.5 eV. Three changes of channel on silica were 0.95 eV off, against 0.57. Six conduction edges by internal photoemission were from 0.4 eV too low to 1.4 eV too high. These figures are from before hydrogen was tethered to the anions in the melt. The channel's gap, which the barrier for electrons subtracts, is unchecked, as are the density, the permittivity and the bonds.", "properties": {}}, "caveats": ["The barriers rest on the dipoles of the film's faces, which the potential and the assumed amount of hydrogen set, and the standard errors leave that out. The potential feels no long-range field, and nothing keeps a film unpolarised. So a stack's barriers are for the film's middle, between faces whose own can differ by 2 eV. An insulator that is grown on a sheet may meet it quite differently, and its screening of the sheet's gap isn't included.", "A stack has a gap if r²SCAN gives it over 0.3 eV at its one k-point. The others are averaged in, and the mean is unsound if they are the majority.", "By our own rule, a cell is partly crystallised if its cations' strongest Bragg peak is over half a perfect crystal's. Glassy ones have 0.15 to 0.4 of it, and some lie between.", "The hybrid's gaps of these glasses can miss those of real films by about 2 eV either way. Silica's is 9.9 eV against a measured 8.9 (Afanas'ev and Stesmans, 2000).", "The quick quench leaves defects in some films, such as molecules of water, or silicon with under four anions."], "against_photoemission": "This very pair wasn't compared. In the check's SiO₂ on multilayer MoTe₂, the insulator's conduction edge over the channel's valence edge is 0.28 eV below one group's measured value. This design may miss by another amount.", "this_stack": {"electron_barrier_ev": 3.576, "hole_barrier_ev": 3.989, "r2scan_gap_at_one_k_point_ev": 1.504}, "mean_of_all_stacks": {"electron_barrier_ev": 2.535, "hole_barrier_ev": 5.03, "percent_with_a_gap": 100.0}, "partly_crystallised": false, "strongest_bragg_peak_of_the_cations": 0.187, "closest_pair_across_without_hydrogen": {"atoms": "Te–Al", "angstrom": 2.77}, "hydrogens_on_no_anion": 0, "oxygens_with_two_or_more_hydrogens": 0, "silicons_with_under_four_anions": 0, "quench_ps": 13.8, "structure_from_learned_potential": {"lattice_angstrom": [[12.271, 0.0, 0.0], [-6.135, 10.627, 0.0], [0.0, 0.0, 27.869]], "sites_fractional": [["Mo", 0.1634, 0.6542, 0.0644], ["Te", 0.8287, 0.3247, 0.0031], ["Te", 0.8313, 0.3235, 0.1304], ["Mo", 0.3313, 0.9881, 0.0646], ["Te", 0.9955, 0.6527, 0.0], ["Te", 0.9984, 0.6576, 0.1286], ["Mo", 0.1646, 0.1553, 0.0639], ["Te", 0.8292, 0.8198, 0.9987], ["Te", 0.8311, 0.8192, 0.1276], ["Mo", 0.3281, 0.4868, 0.0638], ["Te", 0.9979, 0.1561, 0.0001], ["Te", 0.9978, 0.1536, 0.1286], ["Mo", 0.4947, 0.8184, 0.0647], ["Te", 0.1613, 0.4869, 0.9997], ["Te", 0.1633, 0.4884, 0.1295], ["Mo", 0.4971, 0.3219, 0.065], ["Te", 0.1655, 0.9886, 0.9993], ["Te", 0.1633, 0.9877, 0.1281], ["Mo", 0.6621, 0.6543, 0.0637], ["Te", 0.3317, 0.3218, 0.9995], ["Te", 0.3291, 0.3213, 0.1287], ["Mo", 0.8328, 0.9866, 0.0636], ["Te", 0.495, 0.6544, 0.9996], ["Te", 0.4934, 0.6503, 0.128], ["Mo", 0.6641, 0.1554, 0.0664], ["Te", 0.3303, 0.8204, 0.0], ["Te", 0.3293, 0.8204, 0.1293], ["Mo", 0.8294, 0.4905, 0.0661], ["Te", 0.4998, 0.1555, 0.0008], ["Te", 0.496, 0.1547, 0.1299], ["Mo", 0.9973, 0.8216, 0.0632], ["Te", 0.6633, 0.4875, 0.0001], ["Te", 0.6617, 0.4896, 0.1298], ["Mo", 0.9966, 0.3219, 0.0653], ["Te", 0.6629, 0.9877, 0.001], ["Te", 0.6663, 0.9831, 0.1277], ["O", 0.6189, 0.794, 0.8876], ["O", 0.0235, 0.262, 0.3156], ["Si", 0.7583, 0.1957, 0.8631], ["O", 0.8088, 0.3425, 0.4536], ["Si", 0.0771, 0.4357, 0.5469], ["Al", 0.9136, 0.892, 0.2609], ["O", 0.3652, 0.9261, 0.4213], ["O", 0.7023, 0.5532, 0.3482], ["O", 0.5532, 0.8012, 0.5878], ["O", 0.9133, 0.054, 0.7593], ["O", 0.8606, 0.7919, 0.4647], ["O", 0.6882, 0.688, 0.6368], ["O", 0.4174, 0.0847, 0.7904], ["O", 0.8654, 0.4248, 0.2756], ["Si", 0.5499, 0.6651, 0.8553], ["Al", 0.7506, 0.2914, 0.3044], ["O", 0.5954, 0.0582, 0.6818], ["Si", 0.6214, 0.6857, 0.2787], ["O", 0.7698, 0.5309, 0.6062], ["Si", 0.1448, 0.4001, 0.3196], ["O", 0.737, 0.5503, 0.6973], ["O", 0.3293, 0.0379, 0.8664], ["O", 0.398, 0.2794, 0.3167], ["O", 0.4157, 0.3567, 0.5127], ["Si", 0.3227, 0.4664, 0.4052], ["Si", 0.253, 0.1971, 0.7545], ["Al", 0.1491, 0.547, 0.6467], ["O", 0.468, 0.1208, 0.3647], ["Si", 0.775, 0.6299, 0.6453], ["O", 0.2377, 0.0543, 0.7397], ["Al", 0.0009, 0.1096, 0.7075], ["Si", 0.0274, 0.7897, 0.7852], ["Si", 0.8514, 0.0059, 0.4055], ["O", 0.1285, 0.5429, 0.5878], ["O", 0.3168, 0.1435, 0.4667], ["O", 0.547, 0.3551, 0.3911], ["O", 0.733, 0.5243, 0.8705], ["O", 0.8083, 0.0124, 0.347], ["O", 0.053, 0.4591, 0.7764], ["O", 0.5333, 0.5377, 0.2763], ["O", 0.0597, 0.4257, 0.6842], ["O", 0.7825, 0.7353, 0.2885], ["Si", 0.9662, 0.3881, 0.7283], ["Al", 0.2236, 0.8437, 0.4544], ["O", 0.3517, 0.584, 0.4382], ["O", 0.8736, 0.4445, 0.7184], ["O", 0.2614, 0.4157, 0.2878], ["O", 0.7078, 0.3664, 0.5379], ["O", 0.1537, 0.2159, 0.7262], ["O", 0.3465, 0.146, 0.5605], ["O", 0.5999, 0.9679, 0.2428], ["O", 0.1568, 0.8938, 0.8109], ["O", 0.1703, 0.2192, 0.5069], ["Si", 0.0, 0.539, 0.2837], ["O", 0.2102, 0.6957, 0.4589], ["O", 0.6092, 0.1054, 0.8659], ["O", 0.425, 0.6572, 0.8303], ["O", 0.3799, 0.6967, 0.5203], ["Si", 0.1478, 0.2339, 0.5634], ["O", 0.0601, 0.0947, 0.5849], ["O", 0.4114, 0.1179, 0.6746], ["Si", 0.0208, 0.8629, 0.6756], ["Si", 0.3319, 0.7772, 0.7156], ["Si", 0.5932, 0.0662, 0.4952], ["O", 0.7719, 0.1728, 0.2741], ["O", 0.3001, 0.3393, 0.4305], ["O", 0.1837, 0.8683, 0.286], ["Al", 0.6782, 0.8225, 0.6233], ["Si", 0.3001, 0.2639, 0.4775], ["O", 0.9484, 0.6551, 0.3067], ["Al", 0.5752, 0.1831, 0.672], ["Al", 0.7019, 0.742, 0.4586], ["O", 0.8201, 0.1941, 0.9146], ["O", 0.6694, 0.2895, 0.6301], ["O", 0.6418, 0.6614, 0.8155], ["Si", 0.4879, 0.0168, 0.3932], ["Si", 0.9655, 0.8499, 0.4238], ["O", 0.0423, 0.6647, 0.7816], ["O", 0.8596, 0.1282, 0.4283], ["Si", 0.6703, 0.3873, 0.5914], ["O", 0.7517, 0.4923, 0.7857], ["O", 0.7896, 0.3392, 0.8497], ["O", 0.0944, 0.8523, 0.43], ["O", 0.6792, 0.0136, 0.7593], ["Si", 0.3987, 0.2969, 0.5666], ["O", 0.625, 0.5942, 0.4312], ["O", 0.9858, 0.9752, 0.6702], ["Si", 0.2865, 0.0003, 0.6935], ["Al", 0.7624, 0.6313, 0.8225], ["Al", 0.6909, 0.907, 0.2207], ["Al", 0.4631, 0.025, 0.8424], ["Al", 0.6401, 0.8826, 0.3593], ["Si", 0.3465, 0.0726, 0.5113], ["O", 0.2005, 0.4342, 0.3736], ["O", 0.407, 0.8661, 0.8378], ["O", 0.8972, 0.7703, 0.374], ["O", 0.1961, 0.6317, 0.8456], ["O", 0.8025, 0.2477, 0.3578], ["Al", 0.3999, 0.4195, 0.3048], ["O", 0.3989, 0.2985, 0.75], ["O", 0.829, 0.1498, 0.8268], ["Si", 0.8252, 0.1109, 0.7709], ["O", 0.9258, 0.738, 0.6477], ["O", 0.301, 0.8894, 0.7191], ["Si", 0.2762, 0.6219, 0.4792], ["O", 0.5949, 0.7578, 0.3213], ["Si", 0.0542, 0.7635, 0.2628], ["O", 0.0979, 0.5052, 0.3074], ["O", 0.5001, 0.546, 0.8919], ["O", 0.5472, 0.9508, 0.3594], ["Al", 0.7801, 0.2136, 0.42], ["O", 0.2547, 0.9257, 0.509], ["Si", 0.3418, 0.722, 0.8256], ["Si", 0.2662, 0.0383, 0.8082], ["O", 0.6159, 0.2942, 0.3071], ["O", 0.8805, 0.2419, 0.7401], ["O", 0.6124, 0.0934, 0.4336], ["O", 0.0716, 0.6471, 0.2428], ["O", 0.9096, 0.7574, 0.8177], ["O", 0.4461, 0.4945, 0.3673], ["O", 0.933, 0.3937, 0.5356], ["O", 0.564, 0.3045, 0.8281], ["O", 0.9454, 0.1447, 0.6558], ["O", 0.2833, 0.3054, 0.5919], ["O", 0.1677, 0.4861, 0.5005], ["O", 0.2732, 0.6926, 0.7684], ["O", 0.686, 0.8979, 0.6777], ["Si", 0.7968, 0.3228, 0.511], ["O", 0.6228, 0.747, 0.2276], ["O", 0.0115, 0.8297, 0.7323], ["O", 0.4928, 0.1071, 0.5082], ["O", 0.9796, 0.8112, 0.2304], ["O", 0.0783, 0.3144, 0.5691], ["Si", 0.5284, 0.7913, 0.5313], ["Si", 0.9414, 0.0383, 0.6208], ["Al", 0.5012, 0.252, 0.7716], ["O", 0.0298, 0.9679, 0.3029], ["O", 0.7155, 0.8699, 0.4142], ["O", 0.1667, 0.9276, 0.6582], ["O", 0.6239, 0.2995, 0.7273], ["O", 0.258, 0.6803, 0.6746], ["O", 0.8454, 0.9702, 0.2352], ["O", 0.7295, 0.168, 0.5163], ["O", 0.2318, 0.15, 0.8119], ["Si", 0.6141, 0.952, 0.7069], ["O", 0.9722, 0.988, 0.4097], ["Si", 0.5022, 0.2583, 0.3442], ["O", 0.5302, 0.3713, 0.5939], ["O", 0.8208, 0.9316, 0.5962], ["O", 0.4772, 0.8294, 0.7226], ["Si", 0.5854, 0.5011, 0.3879], ["Si", 0.124, 0.6012, 0.7936], ["Si", 0.7068, 0.4051, 0.8385], ["O", 0.5579, 0.9269, 0.507], ["Si", 0.8311, 0.6743, 0.3323], ["Al", 0.8656, 0.1662, 0.3226], ["O", 0.6159, 0.7491, 0.5041], ["Si", 0.747, 0.447, 0.728], ["H", 0.1746, 0.938, 0.2982], ["H", 0.0267, 0.0082, 0.332], ["H", 0.6964, 0.0935, 0.2618], ["H", 0.5281, 0.9209, 0.2632], ["H", 0.553, 0.5084, 0.8924], ["H", 0.272, 0.9901, 0.8919], ["H", 0.8989, 0.1953, 0.9118], ["H", 0.6647, 0.8714, 0.87]]}, "structure_after_r2scan": {"lattice_angstrom": [[12.271, 0.0, 0.0], [-6.135, 10.627, 0.0], [0.0, 0.0, 27.869]], "sites_fractional": [["Mo", 0.1567, 0.6441, 0.0649], ["Te", 0.8211, 0.3156, 0.0033], ["Te", 0.8256, 0.3143, 0.1314], ["Mo", 0.3269, 0.9779, 0.0652], ["Te", 0.9894, 0.6423, 0.0002], ["Te", 0.9925, 0.6475, 0.1296], ["Mo", 0.1596, 0.1452, 0.0641], ["Te", 0.8238, 0.8088, 0.9991], ["Te", 0.8257, 0.809, 0.128], ["Mo", 0.3217, 0.4749, 0.0643], ["Te", 0.9931, 0.1463, 0.0002], ["Te", 0.9932, 0.1445, 0.129], ["Mo", 0.4879, 0.8067, 0.0657], ["Te", 0.1549, 0.4764, 0.0001], ["Te", 0.1562, 0.4767, 0.1295], ["Mo", 0.4906, 0.3102, 0.0659], ["Te", 0.1608, 0.9779, 1.0], ["Te", 0.1585, 0.9781, 0.1288], ["Mo", 0.6547, 0.6441, 0.0645], ["Te", 0.3266, 0.3109, 0.9998], ["Te", 0.3229, 0.31, 0.1297], ["Mo", 0.8292, 0.9769, 0.0638], ["Te", 0.4877, 0.6435, 0.0001], ["Te", 0.4854, 0.6381, 0.1293], ["Mo", 0.6585, 0.1462, 0.0673], ["Te", 0.3247, 0.8103, 0.0005], ["Te", 0.3228, 0.8096, 0.1302], ["Mo", 0.8233, 0.4812, 0.0669], ["Te", 0.4943, 0.1452, 0.0014], ["Te", 0.4901, 0.1441, 0.1311], ["Mo", 0.9922, 0.8108, 0.0639], ["Te", 0.6564, 0.4773, 0.0011], ["Te", 0.6551, 0.4797, 0.1308], ["Mo", 0.9887, 0.3107, 0.0652], ["Te", 0.657, 0.9777, 0.0022], ["Te", 0.6624, 0.9728, 0.1278], ["O", 0.6127, 0.784, 0.8897], ["O", 0.024, 0.2654, 0.3147], ["Si", 0.7624, 0.1968, 0.8628], ["O", 0.8114, 0.3442, 0.4537], ["Si", 0.0789, 0.439, 0.5467], ["Al", 0.9146, 0.8966, 0.2608], ["O", 0.3678, 0.9315, 0.4216], ["O", 0.7015, 0.557, 0.3485], ["O", 0.5548, 0.8052, 0.5879], ["O", 0.9151, 0.0545, 0.7584], ["O", 0.8614, 0.7937, 0.4646], ["O", 0.6898, 0.6913, 0.6371], ["O", 0.4183, 0.0866, 0.7907], ["O", 0.8691, 0.4265, 0.2755], ["Si", 0.5461, 0.6603, 0.8547], ["Al", 0.7522, 0.2941, 0.3041], ["O", 0.5976, 0.0613, 0.6812], ["Si", 0.6227, 0.6892, 0.2782], ["O", 0.7707, 0.535, 0.6053], ["Si", 0.1456, 0.4033, 0.3193], ["O", 0.7368, 0.5503, 0.6966], ["O", 0.3316, 0.0404, 0.8668], ["O", 0.4002, 0.2833, 0.317], ["O", 0.418, 0.3597, 0.5125], ["Si", 0.3235, 0.4688, 0.4048], ["Si", 0.255, 0.198, 0.7536], ["Al", 0.1535, 0.5499, 0.646], ["O", 0.4724, 0.1258, 0.3647], ["Si", 0.7759, 0.6321, 0.6453], ["O", 0.2403, 0.0572, 0.738], ["Al", 0.0031, 0.1125, 0.7069], ["Si", 0.0295, 0.7926, 0.7845], ["Si", 0.8527, 0.0086, 0.4057], ["O", 0.1308, 0.5472, 0.5873], ["O", 0.3187, 0.1466, 0.4662], ["O", 0.5472, 0.3588, 0.392], ["O", 0.7388, 0.5267, 0.8701], ["O", 0.8097, 0.016, 0.3475], ["O", 0.054, 0.4619, 0.7753], ["O", 0.5353, 0.5408, 0.2766], ["O", 0.0629, 0.4294, 0.6832], ["O", 0.7834, 0.7382, 0.2884], ["Si", 0.9682, 0.3904, 0.7272], ["Al", 0.2254, 0.8476, 0.454], ["O", 0.3524, 0.5867, 0.4378], ["O", 0.8742, 0.4449, 0.7172], ["O", 0.2629, 0.4199, 0.2877], ["O", 0.7094, 0.3687, 0.5377], ["O", 0.1556, 0.2184, 0.7257], ["O", 0.3491, 0.1491, 0.5599], ["O", 0.597, 0.9668, 0.2447], ["O", 0.1583, 0.8965, 0.8107], ["O", 0.1732, 0.2234, 0.5068], ["Si", 0.0021, 0.5426, 0.2842], ["O", 0.2135, 0.7001, 0.4586], ["O", 0.613, 0.1066, 0.8644], ["O", 0.4253, 0.659, 0.8286], ["O", 0.3819, 0.6982, 0.5201], ["Si", 0.1507, 0.2378, 0.5632], ["O", 0.063, 0.0989, 0.5847], ["O", 0.413, 0.119, 0.6726], ["Si", 0.0226, 0.8655, 0.6754], ["Si", 0.3344, 0.7808, 0.7151], ["Si", 0.5945, 0.0686, 0.4945], ["O", 0.7688, 0.1727, 0.2742], ["O", 0.3025, 0.3426, 0.4303], ["O", 0.1822, 0.87, 0.2901], ["Al", 0.6807, 0.826, 0.6229], ["Si", 0.3026, 0.2673, 0.4771], ["O", 0.9473, 0.6564, 0.3073], ["Al", 0.5769, 0.1861, 0.6714], ["Al", 0.703, 0.745, 0.4584], ["O", 0.8232, 0.1923, 0.9139], ["O", 0.6726, 0.2946, 0.6302], ["O", 0.6417, 0.6603, 0.8156], ["Si", 0.4904, 0.0202, 0.3929], ["Si", 0.9663, 0.8518, 0.4236], ["O", 0.046, 0.6689, 0.7787], ["O", 0.8613, 0.1304, 0.4294], ["Si", 0.6723, 0.3906, 0.5911], ["O", 0.7544, 0.4937, 0.785], ["O", 0.793, 0.3404, 0.8495], ["O", 0.0957, 0.855, 0.4298], ["O", 0.6823, 0.0175, 0.7585], ["Si", 0.4011, 0.2997, 0.5662], ["O", 0.6239, 0.5969, 0.4317], ["O", 0.9887, 0.9784, 0.6693], ["Si", 0.2883, 0.0025, 0.6924], ["Al", 0.7638, 0.6328, 0.8227], ["Al", 0.6894, 0.9097, 0.2205], ["Al", 0.4653, 0.0272, 0.8426], ["Al", 0.6423, 0.8857, 0.359], ["Si", 0.3481, 0.0753, 0.5107], ["O", 0.2, 0.4339, 0.3737], ["O", 0.407, 0.868, 0.8371], ["O", 0.8978, 0.7727, 0.3739], ["O", 0.1962, 0.6345, 0.8443], ["O", 0.8047, 0.2497, 0.3575], ["Al", 0.401, 0.423, 0.3044], ["O", 0.401, 0.2994, 0.7497], ["O", 0.8337, 0.1532, 0.8257], ["Si", 0.8286, 0.1133, 0.7703], ["O", 0.9264, 0.7395, 0.6483], ["O", 0.3026, 0.8921, 0.7188], ["Si", 0.278, 0.625, 0.4789], ["O", 0.5973, 0.7604, 0.3217], ["Si", 0.0553, 0.7673, 0.2643], ["O", 0.1001, 0.5093, 0.3083], ["O", 0.4862, 0.5355, 0.8884], ["O", 0.5483, 0.9528, 0.3594], ["Al", 0.7835, 0.2164, 0.4195], ["O", 0.2555, 0.9285, 0.5088], ["Si", 0.3425, 0.7241, 0.825], ["Si", 0.2684, 0.0403, 0.8093], ["O", 0.6201, 0.3019, 0.3081], ["O", 0.8851, 0.2439, 0.7388], ["O", 0.6152, 0.0961, 0.4334], ["O", 0.0755, 0.6528, 0.2444], ["O", 0.9113, 0.7577, 0.8172], ["O", 0.4467, 0.4981, 0.3672], ["O", 0.9339, 0.3943, 0.5361], ["O", 0.5677, 0.3071, 0.828], ["O", 0.9465, 0.1467, 0.6554], ["O", 0.2859, 0.3081, 0.5917], ["O", 0.1684, 0.4894, 0.5], ["O", 0.2752, 0.6955, 0.7673], ["O", 0.6882, 0.901, 0.6773], ["Si", 0.7983, 0.3246, 0.511], ["O", 0.623, 0.7497, 0.2273], ["O", 0.014, 0.8364, 0.7323], ["O", 0.4942, 0.1095, 0.5075], ["O", 0.9827, 0.8161, 0.2317], ["O", 0.082, 0.3189, 0.5692], ["Si", 0.5301, 0.7945, 0.5313], ["Si", 0.9439, 0.0409, 0.6204], ["Al", 0.5031, 0.254, 0.772], ["O", 0.029, 0.9724, 0.3035], ["O", 0.7167, 0.8727, 0.4143], ["O", 0.1676, 0.9281, 0.6574], ["O", 0.6251, 0.3002, 0.7272], ["O", 0.2601, 0.6836, 0.6738], ["O", 0.8431, 0.9739, 0.2372], ["O", 0.7297, 0.17, 0.5166], ["O", 0.2324, 0.1507, 0.811], ["Si", 0.6165, 0.9554, 0.7065], ["O", 0.9731, 0.99, 0.4095], ["Si", 0.5049, 0.2635, 0.3446], ["O", 0.5321, 0.3741, 0.5938], ["O", 0.8235, 0.9337, 0.5957], ["O", 0.4796, 0.833, 0.7222], ["Si", 0.5852, 0.5047, 0.388], ["Si", 0.1258, 0.6043, 0.7923], ["Si", 0.711, 0.4071, 0.8383], ["O", 0.5586, 0.9292, 0.5067], ["Si", 0.8306, 0.6769, 0.3322], ["Al", 0.8662, 0.168, 0.3211], ["O", 0.6193, 0.7535, 0.5047], ["Si", 0.7479, 0.4478, 0.7276], ["H", 0.1734, 0.9405, 0.3013], ["H", 0.024, 0.0104, 0.3329], ["H", 0.6915, 0.0923, 0.2627], ["H", 0.5278, 0.9205, 0.2664], ["H", 0.5378, 0.4973, 0.8927], ["H", 0.2757, 0.9948, 0.8931], ["H", 0.8979, 0.1857, 0.9112], ["H", 0.658, 0.8652, 0.8747]]}, "definitions": "The barrier for holes is the channel's valence edge less the insulator's, and that for electrons is the insulator's conduction edge less the channel's. By our own rule, the glass's valence edge passes over one filled level for every 20 anions, which in oxides usually puts it 0.2 to 0.7 eV under the highest, and with nitrogen can put it further. Its conduction edge passes over up to as many empty levels that are spread over fewer than ten atoms.", "run_times": ["r²SCAN and HSE06 on the channel in our DFT code, 2 runs (3 to 12 atoms): 17 to 235 s each on 16 vCPUs (AMD EPYC, Intel Xeon).", "melt, quench and vibrations of the glass with PET-MAD, 6 runs (114 atoms): 998 to 3,211 s each on 4 vCPUs (AMD EPYC, Intel Xeon).", "r²SCAN relaxation of the glass in our DFT code, 6 runs (114 atoms): 89 to 119 s each on 16 vCPUs (AMD EPYC).", "levels of the glass in our DFT code, once with HSE06 and twice with dielectric-dependent PBE0, 6 runs (114 atoms): 182 to 553 s each on 16 vCPUs (AMD EPYC).", "melt and quench of the film with PET-MAD, 16 runs (166 atoms): 1,006 to 2,527 s each on 4 vCPUs (AMD EPYC, Intel Xeon).", "relaxation of the sheet on the film with PET-MAD and D3, 16 runs (202 atoms): 273 to 831 s each on 4 vCPUs (AMD EPYC, Intel Xeon).", "r²SCAN+rVV10 relaxation of the stack in our DFT code, 16 runs (202 atoms): 99 to 163 s each on 16 vCPUs (AMD EPYC, Intel Xeon)."]}